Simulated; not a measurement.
{"formula": "Cd2Re2O7", "space_group": "Fd-3m", "property": "the elastic constants, and the bulk, shear and Young's moduli, in a hybrid", "method": {"name": "small strains in a hybrid, starting from the crystal as relaxed in r²SCAN0", "program": "dft", "run_in": "r²SCAN0", "in_general": "The crystal is strained slightly along each independent direction, in the hybrid that relaxed it and its own magnetic order. Each cell's atoms are relaxed on a coarse k-mesh, and r²SCAN's change of stress on a fine one corrects for that, except in a magnetic or correlated insulator, or where a strain nearly closes r²SCAN's gap. The moduli are Hill's means at 0 K. The DFT code relaxes the crystal and each strained cell's atoms, and gives the stresses. Our own scripts combine them and fit the constants.", "caveats": ["Those differ slightly, which adds to the error of any difference between the runs, and can by itself fail a check."]}, "caution": "Some of these results are doubtful; see the notes after them.", "structure": {"origin_choice": 2, "cell": {"a": 10.157}, "sites": [["Cd", "16c", 0, 0, 0], ["Re", "16d", 0.5, 0.5, 0.5], ["O", "8a", 0.125, 0.125, 0.125], ["O", "48f", 0.4304, 0.125, 0.125]], "relaxed_in": "r²SCAN0", "starting_structure": "a measured one from the Crystallography Open Database"}, "values": {"bulk_modulus_in_GPa": null, "shear_modulus_in_GPa": null, "Young's_modulus_in_GPa": null}, "notes_on_the_results": {"notes": ["There are no reliable elastic constants in r²SCAN0. A strained cell lies 11.1 meV per atom lower than it would if its stress were linear in the strain, so the stresses give no reliable elastic constants. That can happen where a strain lets an open shell's orbitals or spins settle into another state, or where the crystal is near an instability.", "A linear fit to the stresses all the same gives, in GPa, C₁₁ = 320, C₁₂ = 145, C₄₄ = 85.4 (atoms relaxed under strains of about 2%). Hill's mean of those gives a bulk modulus of 203 GPa and a shear modulus of 86.3 GPa. These numbers may be far off, and don't count as results."]}, "run_times": {"this_calculation": ["r²SCAN relaxation in a fixed cell for the elastic constants, 3 runs (22 atoms, 8×8×8 k-mesh, spin-polarised): from 83 s (3 steps) to 5.4 min (5 steps) on 16 vCPUs, summing to 10 min.", "r²SCAN0 relaxation in a fixed cell for the elastic constants (22 atoms, 16 k-points, spin-polarised, 2 steps): 2.1 min on 16 vCPUs (AMD EPYC).", "r²SCAN0 relaxation in a fixed cell for the elastic constants, 2 runs (22 atoms, 16 k-points, spin-polarised, 6 steps): 94 to 95 s each on 16 vCPUs.", "r²SCAN single point for the elastic constants, 5 runs (22 atoms, spin-polarised): from 7 s (16 k-points) to 10 s (3×3×3 k-mesh) on 4 vCPUs (AMD EPYC), summing to 45 s.", "r²SCAN single point for the elastic constants, 3 runs (22 atoms, 8×8×8 k-mesh, spin-polarised): 12 to 98 s each on 16 vCPUs, summing to 2.5 min.", "r²SCAN0 single point for the elastic constants, 2 runs (22 atoms, 3×3×3 k-mesh, spin-polarised): 57 s each on 16 vCPUs.", "Together these used 5.3 vCPU-hours."]}}